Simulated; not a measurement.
{"formula": "Ag4PdF5", "space_group": "I4/m", "property": "magnetic ground state among collinear orders", "method": {"name": "r²SCAN", "program": "dft", "known_error": "On oxides and halides that come out as metals without a U in our tests, it told rightly whether a magnet has a net moment or is an antiferromagnet in 25 of 44, and gave moments to 32 of 38 that have no magnetic order. Its competing phases and elements may have used any of our builds. Put on one zero, their energies agreed within 0.13 meV per atom in nine of ten, but about one magnetic run in fifty ended in another state."}, "notes": ["The moments are spins alone, and a site's is that within a sphere whose radius is about 0.4 of its atom's shortest bond.", "A label such as F2 counts that element's sites, in the structure's order.", "Without a U, r²SCAN can turn an insulating oxide or halide with moments into a metal.", "r²SCAN can give a metal moments that are too large, or that the real one lacks, and can choose the wrong order."], "caution": "Some of these results are doubtful; see the notes after them.", "values": {"magnetic_order": "antiferromagnetic", "kind_of_order_is_decided_in_this_method": true, "net_moment_μB_per_formula_unit": 0.0, "site_moments_μB": {"Pd": [1.25, -1.25], "F2": [0.06, -0.06]}, "list_of_orders": [{"order": "the ground state's order (spins opposed in all of the Pd–Pd pairs at 4.03 Å and half at 6.41 Å)", "energy_meV_per_magnetic_atom": -24}, {"order": "parallel spins", "energy_meV_per_magnetic_atom": 0}, {"order": "spins opposed in none of the Pd–Pd pairs at 4.03 Å and half at 6.41 Å", "energy_meV_per_magnetic_atom": 0.9}, {"order": "spins opposed in none of the Pd–Pd pairs at 4.03 Å and all at 6.41 Å", "energy_meV_per_magnetic_atom": 4.4}]}, "structure": {"cell": {"a": 8.42, "c": 4.142}, "sites": [["Ag", "8h", 0.1434, 0.4113, 0], ["Pd", "2a", 0, 0, 0], ["F", "2b", 0, 0, 0.5], ["F", "8h", 0.1354, 0.781, 0]], "relaxed_in": "r²SCAN", "starting_structure": "a calculated one from the Alexandria database"}, "ground_state": {"method": "r²SCAN", "program": "dft", "energy_above_hull_meV_per_atom": 38}, "notes_on_the_results": {"notes": ["By their coarse meshes of k-points, the list's energies can be several meV off.", "Spins are opposed in all of the Pd–Pd pairs at 4.14 Å. The spins form alternating (101) layers, 3.7 Å apart. The pairs that F bridges at over 140° are Pd–F–Pd at 4.14 Å (180°), all opposed.", "This is the lowest state found from ten collinear starts. The list's distances and energies, per Pd, are from rougher runs with fewer k-points, on the structure relaxed from parallel spins. With the two compared states relaxed and with the full k-points, this state lies 53 meV per Pd below parallel spins. The list leaves out the state without moments, which lies at +445.", "This order ends lower than in the list, after a relaxation that strains the crystal by up to 2.8% and shifts atoms by up to 0.09 Å."]}}